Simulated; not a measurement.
{"formula": "Ga3AsTeSe2", "space_group": "Cm", "property": "lattice thermal conductivity", "of": {"temperature_K": 300}, "method": {"name": "the phonons' Boltzmann equation with three-phonon, four-phonon and isotope scattering, and wave-like tunnelling between branches, on forces from r²SCAN+rVV10", "program": "The DFT code, phono3py 4.13 and FourPhonon 1.3, with our own scripts for the force constants", "known_error": "In our test of r²SCAN near 300 K on 44 crystals that are bonded in three dimensions, it lay typically 13% above single crystals' measured values and 50% above polycrystals', and one in ten was off by a factor of 2."}, "notes": ["Te and Se are ordered here on sites with like surroundings, over which a real sample may mix them at random. The conductivity is the ordered model's. Scattering by disorder is left out, so the disordered alloy's may be several times lower, above all where it mixes unlike masses.", "The conductivity is a mean over directions, for the perfect lattice as it is at 0 K, whether or not that survives to this temperature.", "The force constants were fitted to the forces in 206 randomly displaced supercells, with Born charges found by perturbation theory with r²SCAN.", "The strongest bonds set the cubic forces' share, which says little of a loosely held atom.", "The carriers' medians are weighted by the heat that each mode carries, and that of the free path needn't be the product of the other two. These medians follow whichever modes still carry the heat, so more scattering can raise them.", "Branches are counted from the lowest at each wavevector.", "The phonons' mesh has 1,530 wavevectors, and a listed mode's share of the heat is that of all its equivalent wavevectors together. The modes nearest Γ also stand for the longer waves that the mesh misses, so their shares, and those of the lowest frequencies, depend on the mesh. The four-phonon rates are sampled at random, so the lifetime and share of a mode that is scattered mostly that way can be far off.", "Tunnelling between branches is in the conductivity, and is left out of the shares of the heat and of the medians.", "The grains' walls are taken to scatter every phonon. The values by axis within one grain include tunnelling.", "An element's sites are numbered in the order in which the structure lists them.", "Wavevectors q are in the reciprocal axes of the conventional cell.", "The values leave out spin–orbit coupling."], "caution": "The crystal's structure or ground state is in some doubt; see the notes after the results.", "structure": {"cell": {"a": 13.237, "b": 3.976, "c": 6.844, "beta": 98.49}, "sites": [["Ga", "2a", 0, 0, 0], ["Ga", "2a", 0.2351, 0, 0.7787], ["Ga", "2a", 0.4878, 0, 0.5057], ["As", "2a", 0.4241, 0, 0.8233], ["Te", "2a", 0.6863, 0, 0.53], ["Se", "2a", 0.1786, 0, 0.0853], ["Se", "2a", 0.9208, 0, 0.3093]], "relaxed_in": "r²SCAN+rVV10", "starting_structure": "a calculated one, made by putting other elements into a structure from the Materials Project or the Crystallography Open Database and relaxing it with the learned potential PET-OMat"}, "values": {"conductivity_W_per_m_K": 7.1, "conductivity_by_axis_W_per_m_K": {"a": 6.3, "b": 9.3, "c": 6.1}, "principal_conductivities_W_per_m_K": [5.1, 7.0, 9.3], "isotopically_pure_conductivity_W_per_m_K": 7.3, "conductivity_in_100_nm_grains_W_per_m_K": 4.3, "conductivity_by_axis_within_one_100_nm_grain_W_per_m_K": {"a": 3.4, "b": 6.1, "c": 3.6}, "frequency_below_which_heat_is_carried_in_100_nm_grains_cm-1": {"50%": 58, "90%": 98}, "percent_of_heat_by_the_lowest_three_branches_in_100_nm_grains": 57, "lattice_thermal_diffusivity_mm2_per_s": 4.6, "isochoric_heat_capacity_MJ_per_m3_K": 1.54, "heat_carriers": {"median_free_path_nm": 52, "median_speed_km_per_s": 1.8, "median_lifetime_ps": 27, "percent_of_heat_capacity_that_carries_half_the_heat": 2.2}, "frequency_below_which_heat_is_carried_cm-1": {"50%": 45, "90%": 89}, "percent_of_heat_by_frequency_cm-1": {"0 to 20": 14, "20 to 40": 30, "40 to 60": 25, "60 to 80": 16, "80 to 100": 11, "100 to 120": 2, "over 120": 4}, "percent_of_heat_by_branch": {"1": 28, "2": 26, "3": 16, "4": 5, "5": 5, "6": 5, "7 to 21": 15}, "modes_that_carry_the_most_heat": [{"branch": 1, "at": "q = (0, 0, 1/9)", "equivalent_wavevectors": 2, "frequency_cm-1": 11, "speed_km_per_s": 2.0, "lifetime_ps": 420, "percent_of_heat": 1.4}, {"branch": 3, "at": "q = (1/5, 0, 0)", "equivalent_wavevectors": 2, "frequency_cm-1": 21, "speed_km_per_s": 4.2, "lifetime_ps": 100, "percent_of_heat": 1.4}, {"branch": 3, "at": "q = (0, 1/17, 0)", "equivalent_wavevectors": 2, "frequency_cm-1": 21, "speed_km_per_s": 4.1, "lifetime_ps": 110, "percent_of_heat": 1.4}, {"branch": 2, "at": "q = (1/5, 0, 0)", "equivalent_wavevectors": 2, "frequency_cm-1": 10, "speed_km_per_s": 1.9, "lifetime_ps": 420, "percent_of_heat": 1.3}, {"branch": 1, "at": "q = (1/5, 0, 0)", "equivalent_wavevectors": 2, "frequency_cm-1": 9, "speed_km_per_s": 1.8, "lifetime_ps": 470, "percent_of_heat": 1.2}, {"branch": 3, "at": "q = (1/5, 1/17, 0)", "equivalent_wavevectors": 4, "frequency_cm-1": 25, "speed_km_per_s": 3.5, "lifetime_ps": 69, "percent_of_heat": 1.1}, {"branch": 1, "at": "q = (0, 1/17, 1/9)", "equivalent_wavevectors": 4, "frequency_cm-1": 13, "speed_km_per_s": 1.8, "lifetime_ps": 230, "percent_of_heat": 1.0}, {"branch": 2, "at": "q = (1/5, 1/17, 0)", "equivalent_wavevectors": 4, "frequency_cm-1": 20, "speed_km_per_s": 2.9, "lifetime_ps": 90, "percent_of_heat": 1.0}], "heat_capacity_weighted_anharmonic_linewidth_percent_of_frequency": 0.86, "cubic_forces_at_classical_thermal_displacements_percent_of_harmonic": 17, "four_phonon_percent_of_heat_carrying_phonons_scattering": 17, "tunnelling_percent_of_conductivity": 1}, "ground_state": {"method": "r²SCAN+rVV10", "program": "dft", "energy_above_hull_meV_per_atom": 27, "magnetic_order": "none"}, "notes_on_the_results": {"notes": ["The direction of the lowest principal value lies 37° from the normal to a and b.", "The conductivity would be 27% higher without four-phonon scattering, and 2% lower in the relaxation-time approximation.", "Our own correction for the longest sound waves, which phono3py's mesh samples poorly, gives 8% of the conductivity.", "By the fitted force constants, the lowest optical mode at Γ is 44 cm⁻¹, moving the atoms mostly along b, with 67% of its kinetic energy on Se (58% on Se1) and 20% on Ga (11% on Ga1); and the lowest mode of the waves that double the cell, at q = (0, 0, 1/2), is 37 cm⁻¹, moving the atoms mostly along a, with 41% of its kinetic energy on Ga (16% on Ga2 and 14% on Ga3), 25% on Te, 18% on Se (13% on Se1) and 16% on As. Under 40 cm⁻¹ the fit can be off by tens of cm⁻¹, and can hide a weak instability. A mode can be low because its atoms are heavy, so these shares needn't show which atom is held most loosely.", "A separate calculation of its harmonic spectrum, by frozen waves, found no imaginary mode at its own wavevectors.", "The remaining notes are on the crystal's structure and ground state.", "In r²SCAN+rVV10, a gap as narrow as this crystal's is often half the real one, or less."]}, "run_times": {"this_property": ["Drawing of randomly displaced supercells: 2 s on 4 vCPUs (AMD EPYC).", "r²SCAN+rVV10 single point, 210 runs: from 10 s (21 atoms, 36 k-points) to 57 s (35 atoms, 4×4×4 k-mesh) on 16 vCPUs (AMD EPYC), summing to 76 min.", "r²SCAN DFPT permittivity and Born charges with their ground state (7 atoms, 240 k-points, further k-points of its own for the field's response): 51 s on 16 vCPUs (AMD EPYC).", "phono3py and FourPhonon, phonon Boltzmann transport with three-phonon scattering and randomly sampled four-phonon processes, after a fit of force constants to given forces (7 atoms, 1,530 three-phonon q-points): 4.9 min on 16 vCPUs (Intel Xeon).", "Together these used 22 vCPU-hours."]}}